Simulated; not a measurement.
{"formula": "Mg2ZnS3", "space_group": "Cc", "property": "piezoelectric response", "method": {"name": "r²SCAN, from the Berry phases and stresses of strained cells, the Born charges and the vibrations at Γ, at 0 K", "program": "dft", "known_error": "In our tests of r²SCAN on three crystals like wurtzite, d₃₃ was 2 to 20% from the measured one, and a soft crystal's coefficients, or those whose electrons' and atoms' parts largely cancel, can be much further off."}, "notes": ["The coefficients are the independent ones of one domain, in Voigt's notation, with x along a and y in the plane of a and b. e is for a held strain, and d for a free crystal.", "The remaining notes are on the crystal's structure and ground state.", "The gap in r²SCAN is typically 20 to 30% too narrow, by our tests."], "values": {"largest_longitudinal_e_C_per_m2": 0.3, "largest_longitudinal_d_pC_per_N": 4.2, "largest_shear_d_pC_per_N": 7.6, "size_of_hydrostatic_d_pC_per_N": 0.0, "largest_longitudinal_g_mV_m_per_N": 66.3, "largest_thickness_coupling_k2_percent": 1.3, "largest_shear_thickness_coupling_k2_percent": 3.0, "largest_clamped_film_e31f_C_per_m2": 0.27, "largest_harvesting_figure_GPa": 1.2, "e_C_per_m2": {"e11": 0.21, "e12": -0.22, "e13": 0.01, "e15": 0.15, "e24": 0.14, "e26": -0.21, "e31": 0.15, "e32": 0.16, "e33": -0.3, "e35": -0.01}, "d_pC_per_N": {"d11": 3.0, "d12": -3.2, "d13": 0.2, "d15": 3.9, "d24": 3.6, "d26": -6.0, "d31": 2.1, "d32": 2.2, "d33": -4.2, "d35": -0.4}, "elastic_constants_GPa": {"C11": 106, "C12": 49.3, "C13": 41.2, "C22": 106, "C23": 42.4, "C33": 113, "C44": 21.9, "C55": 21.0, "C66": 28.6, "C15": 10.9, "C25": -10.2, "C35": -0.3, "C46": -10.5}}, "structure": {"cell": {"a": 6.821, "b": 11.833, "c": 6.811, "beta": 109.32}, "sites": [["Mg", "4a", 0, 0.0836, 0], ["Mg", "4a", 0.001, 0.2529, 0.5003], ["Zn", "4a", 0.0017, 0.4187, 0.0016], ["S", "4a", 0.3662, 0.4156, 0.1202], ["S", "4a", 0.3795, 0.2439, 0.6211], ["S", "4a", 0.3816, 0.0777, 0.1346]], "relaxed_in": "r²SCAN", "starting_structure": "a calculated one from the Alexandria database"}, "ground_state": {"method": "r²SCAN", "program": "dft", "energy_above_hull_meV_per_atom": 31, "magnetic_order": "none"}, "notes_on_the_results": {"notes": ["The longitudinal e is largest in size along (x, y, z) = (0.00, 0.00, 1.00), at −0.30 C/m². Of that, +0.56 comes from the electrons with the atoms held, and −0.86 from the atoms' shifts.", "A plate's most nearly longitudinal thickness vibration has a coupling k² of up to 1.3%, with the plate's normal along (x, y, z) = (0.01, 0.00, 1.00). Along it, the static permittivity with the cell held is 7.0, and the stiffness against stretching is 113 GPa. A shear thickness vibration's k² is up to 3.0%, with the normal along (x, y, z) = (−0.28, 0.50, 0.82). Its motion is along (x, y, z) = (−0.40, 0.71, −0.58), with an e of 0.26 C/m² in size and a stiffness at zero field of 35.5 GPa. The static permittivity along that normal is 7.0.", "In a film that its substrate holds in the plane, the transverse coefficient e₃₁,f, which is the charge on its faces for a stretch in the plane, is up to 0.27 C/m² in size, with the film's normal along (x, y, z) = (−0.82, 0.00, 0.57). With that normal, e₃₁,f is +0.27 C/m² for a stretch along (x, y, z) = (0.00, 1.00, 0.00), against −0.26 for one across that. Of the +0.27, −0.48 comes from the electrons with the atoms held, and +0.75 from the atoms' shifts. The harvesting figure e₃₁,f²/ε is up to 1.2 GPa, with the normal along (x, y, z) = (−0.82, 0.00, 0.57), where the film's relative permittivity is 7.0.", "In size, the largest longitudinal d is 4.2 pC/N, along (x, y, z) = (0.01, 0.00, 1.00). The largest voltage coefficient g of a plate with electrodes on its faces, which is d over the free crystal's permittivity, both along its normal, is 66.3 mV m/N, along (x, y, z) = (0.01, 0.00, 1.00). The largest shear coefficient of any cut is 7.6 pC/N in size, with the field along (x, y, z) = (−0.82, 0.00, 0.58), and the shear in the plane normal to the field. The hydrostatic coefficient, which is the polarisation that an equal pressure on all sides gives, is 0.0 pC/N in size."]}, "run_times": {"this_property": ["r²SCAN DFPT Γ-point phonons, permittivity and Born charges with their ground state (12 atoms, 36 k-points, 36-point k-mesh for the density and further k-points of its own for the field's response): 44 s on 16 vCPUs (AMD EPYC).", "r²SCAN single point with Berry-phase polarisation, 9 runs (12 atoms, 4×4×4 k-mesh): 17 to 43 s each on 4 vCPUs (AMD EPYC), summing to 4.0 min.", "Together these used 28 vCPU-minutes."]}}